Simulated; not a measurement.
{"material": "amorphous Ca₀.₉Al₀.₁O₁.₀₅ on GaN", "family": "amorphous insulators on GaN and silicon carbide", "design": {"channel": "GaN", "host": "Ca", "guest": "Al", "share": 0.1, "nitrogen": 0}, "what": "one periodic stack of amorphous Ca₀.₉Al₀.₁O₁.₀₅ and GaN(0001), with two interfaces", "formula": "Al6Ca52Ga120H18N120O70", "method": "Quenched from the melt with the learned potential PET-MAD, and partly relaxed in r²SCAN with the channel's inner planes held. The barriers use this stack's line-up, HSE06 edges for the channel, and dielectric-dependent PBE0 edges for the vibrating glass. The channel is two mirrored halves, whose backs are capped with hydrogen and face each other across a gap.", "check_against_measurements": {"summary": "Barriers for holes were compared with 18 photoemission values from three groups, mostly of simple oxides on GaN. A change of insulator within one group's values was 0.63 eV off, against 1.03 eV for predicting no change, but among the metal oxides alone it was hardly better than predicting no change. Barriers for electrons failed the same check (1.6 eV off, no better than no change), and oxynitrides, the interface's own dipole and the other properties are unchecked.", "properties": {"barrier for holes": {"bar": "missed, with an error in a change of 0.63 eV, where 0.5 was allowed and predicting no change gives 1.03", "least_change_taken_as_resolved": "0.65 eV"}}, "failed": {"barrier for electrons": "an error in a change of 1.63 eV, against a bar of 0.50 and 1.60 for predicting no change"}}, "known_limit": "Against 12 measured cases on GaN and SiC, ten of this method's conduction edges were within about 0.8 eV, as often high as low. MgO's was about 3 eV too low, and that of an oxide of Al and Ti 1.5 eV too high. So a change in the barrier for electrons between insulators was no better than predicting none.", "caveats": ["By our own rule, a cell is partly crystallised if its cations' strongest Bragg peak is over half a perfect crystal's. Glassy ones have 0.15 to 0.4 of it, and some lie between.", "The hybrid's gaps of these glasses can miss those of real films by about 2 eV either way. Silica's is 9.9 eV against a measured 8.9 (Afanas'ev and Stesmans, 2000), and MgO's barriers on GaN are 2.3 eV for holes and 0.1 for electrons, against a measured 1.2 and 2.8 (Supardan and colleagues, 2019)."], "quench_ps": 13.8, "partly_crystallised": false, "strongest_bragg_peak_of_the_cations": 0.23, "barriers_ev": {"electrons": 1.593, "holes": 0.551}, "r2scan_gap_at_one_k_point_ev": 1.688, "largest_force_left_ev_angstrom": 0.09, "structure_from_learned_potential": {"lattice_angstrom": [[9.567, 5.524, 0.0], [-9.567, 5.524, 0.0], [0.0, 0.0, 51.684]], "sites_fractional": [["Ga", 0.0033, 0.5026, 0.5342], ["Ga", 0.164, 0.8296, 0.5419], ["Ga", 0.9991, 0.9955, 0.5459], ["Ga", 0.1695, 0.3321, 0.5351], ["Ga", 0.3318, 0.6643, 0.544], ["Ga", 0.3356, 0.1685, 0.5447], ["Ga", 0.5022, 0.4984, 0.5446], ["Ga", 0.6712, 0.8322, 0.5441], ["Ga", 0.5033, 0.9997, 0.5428], ["Ga", 0.6676, 0.3305, 0.5451], ["Ga", 0.8347, 0.6643, 0.5453], ["Ga", 0.8369, 0.1658, 0.545], ["N", 0.1707, 0.6666, 0.5286], ["N", 0.3342, 0.0007, 0.531], ["N", 0.1657, 0.1626, 0.531], ["N", 0.3366, 0.4994, 0.5301], ["N", 0.501, 0.8299, 0.5311], ["N", 0.5026, 0.3326, 0.5313], ["N", 0.6683, 0.6634, 0.5313], ["N", 0.8369, 0.0009, 0.5313], ["N", 0.6718, 0.1675, 0.531], ["N", 0.8332, 0.4977, 0.5306], ["N", 0.9967, 0.831, 0.5307], ["N", 0.0019, 0.3331, 0.5297], ["Ga", 0.1698, 0.6693, 0.4912], ["Ga", 0.3341, 0.0007, 0.4932], ["Ga", 0.1664, 0.1626, 0.4923], ["Ga", 0.3366, 0.5026, 0.492], ["Ga", 0.5011, 0.8335, 0.4933], ["Ga", 0.5002, 0.3332, 0.4935], ["Ga", 0.6671, 0.6666, 0.4935], ["Ga", 0.8338, 0.9996, 0.4936], ["Ga", 0.6673, 0.167, 0.4933], ["Ga", 0.8299, 0.4999, 0.4922], ["Ga", 0.9986, 0.8328, 0.4932], ["Ga", 0.998, 0.3308, 0.4909], ["N", 0.0, 0.5, 0.4802], ["N", 0.1667, 0.8333, 0.4802], ["N", 0.0, 0.0, 0.4802], ["N", 0.1667, 0.3333, 0.4802], ["N", 0.3333, 0.6667, 0.4802], ["N", 0.3333, 0.1667, 0.4802], ["N", 0.5, 0.5, 0.4802], ["N", 0.6667, 0.8333, 0.4802], ["N", 0.5, 0.0, 0.4802], ["N", 0.6667, 0.3333, 0.4802], ["N", 0.8333, 0.6667, 0.4802], ["N", 0.8333, 0.1667, 0.4802], ["Ga", 0.0, 0.5, 0.4424], ["Ga", 0.1667, 0.8333, 0.4424], ["Ga", 0.0, 0.0, 0.4424], ["Ga", 0.1667, 0.3333, 0.4424], ["Ga", 0.3333, 0.6667, 0.4424], ["Ga", 0.3333, 0.1667, 0.4424], ["Ga", 0.5, 0.5, 0.4424], ["Ga", 0.6667, 0.8333, 0.4424], ["Ga", 0.5, 0.0, 0.4424], ["Ga", 0.6667, 0.3333, 0.4424], ["Ga", 0.8333, 0.6667, 0.4424], ["Ga", 0.8333, 0.1667, 0.4424], ["N", 0.1667, 0.6667, 0.43], ["N", 0.3333, 1.0, 0.43], ["N", 0.1667, 0.1667, 0.43], ["N", 0.3333, 0.5, 0.43], ["N", 0.5, 0.8333, 0.43], ["N", 0.5, 0.3333, 0.43], ["N", 0.6667, 0.6667, 0.43], ["N", 0.8333, 1.0, 0.43], ["N", 0.6667, 0.1667, 0.43], ["N", 0.8333, 0.5, 0.43], ["N", 0.0, 0.8333, 0.43], ["N", 1.0, 0.3333, 0.43], ["Ga", 0.1667, 0.6667, 0.3921], ["Ga", 0.3333, 1.0, 0.3921], ["Ga", 0.1667, 0.1667, 0.3921], ["Ga", 0.3333, 0.5, 0.3921], ["Ga", 0.5, 0.8333, 0.3921], ["Ga", 0.5, 0.3333, 0.3921], ["Ga", 0.6667, 0.6667, 0.3921], ["Ga", 0.8333, 1.0, 0.3921], ["Ga", 0.6667, 0.1667, 0.3921], ["Ga", 0.8333, 0.5, 0.3921], ["Ga", 0.0, 0.8333, 0.3921], ["Ga", 1.0, 0.3333, 0.3921], ["N", 0.0, 0.5, 0.3797], ["N", 0.1667, 0.8333, 0.3797], ["N", 0.0, 0.0, 0.3797], ["N", 0.1667, 0.3333, 0.3797], ["N", 0.3333, 0.6667, 0.3797], ["N", 0.3333, 0.1667, 0.3797], ["N", 0.5, 0.5, 0.3797], ["N", 0.6667, 0.8333, 0.3797], ["N", 0.5, 0.0, 0.3797], ["N", 0.6667, 0.3333, 0.3797], ["N", 0.8333, 0.6667, 0.3797], ["N", 0.8333, 0.1667, 0.3797], ["Ga", 0.0, 0.5, 0.3419], ["Ga", 0.1667, 0.8333, 0.3419], ["Ga", 0.0, 0.0, 0.3419], ["Ga", 0.1667, 0.3333, 0.3419], ["Ga", 0.3333, 0.6667, 0.3419], ["Ga", 0.3333, 0.1667, 0.3419], ["Ga", 0.5, 0.5, 0.3419], ["Ga", 0.6667, 0.8333, 0.3419], ["Ga", 0.5, 0.0, 0.3419], ["Ga", 0.6667, 0.3333, 0.3419], ["Ga", 0.8333, 0.6667, 0.3419], ["Ga", 0.8333, 0.1667, 0.3419], ["N", 0.1667, 0.6667, 0.3295], ["N", 0.3333, 1.0, 0.3295], ["N", 0.1667, 0.1667, 0.3295], ["N", 0.3333, 0.5, 0.3295], ["N", 0.5, 0.8333, 0.3295], ["N", 0.5, 0.3333, 0.3295], ["N", 0.6667, 0.6667, 0.3295], ["N", 0.8333, 1.0, 0.3295], ["N", 0.6667, 0.1667, 0.3295], ["N", 0.8333, 0.5, 0.3295], ["N", 0.0, 0.8333, 0.3295], ["N", 1.0, 0.3333, 0.3295], ["H", 0.3333, 1.0, 0.3097], ["H", 0.1667, 0.1667, 0.3097], ["H", 0.3333, 0.5, 0.3097], ["H", 0.5, 0.8333, 0.3097], ["H", 0.6667, 0.6667, 0.3097], ["H", 0.6667, 0.1667, 0.3097], ["H", 0.8333, 0.5, 0.3097], ["H", 0.0, 0.8333, 0.3097], ["H", 1.0, 0.3333, 0.3097], ["Ga", 0.0071, 0.5055, 0.0097], ["Ga", 0.1639, 0.8357, 0.9947], ["Ga", 0.0063, 0.0015, 0.0008], ["Ga", 0.1646, 0.3348, 0.9992], ["Ga", 0.3485, 0.6669, 0.9951], ["Ga", 0.3452, 0.188, 0.0012], ["Ga", 0.4912, 0.4775, 0.0002], ["Ga", 0.6741, 0.8318, 0.9976], ["Ga", 0.4933, 0.0008, 0.9984], ["Ga", 0.678, 0.3301, 0.0009], ["Ga", 0.8308, 0.6597, 0.0016], ["Ga", 0.8316, 0.1613, 0.9982], ["N", 0.1789, 0.6739, 0.0094], ["N", 0.3258, 0.004, 0.0106], ["N", 0.1699, 0.1717, 0.0124], ["N", 0.335, 0.4992, 0.0115], ["N", 0.5057, 0.836, 0.01], ["N", 0.5165, 0.3333, 0.0154], ["N", 0.6583, 0.6568, 0.0113], ["N", 0.837, 0.999, 0.0121], ["N", 0.6656, 0.1577, 0.0125], ["N", 0.838, 0.5008, 0.0148], ["N", 0.0014, 0.8301, 0.0121], ["N", 0.9965, 0.3314, 0.0132], ["Ga", 0.1729, 0.6724, 0.05], ["Ga", 0.3323, 0.0007, 0.0491], ["Ga", 0.167, 0.1671, 0.0502], ["Ga", 0.3337, 0.5007, 0.0495], ["Ga", 0.5017, 0.8343, 0.0486], ["Ga", 0.5019, 0.3336, 0.0517], ["Ga", 0.6646, 0.6656, 0.0496], ["Ga", 0.8332, 0.9995, 0.0497], ["Ga", 0.6663, 0.1648, 0.0498], ["Ga", 0.831, 0.4997, 0.052], ["Ga", 0.0013, 0.8332, 0.0498], ["Ga", 0.999, 0.3296, 0.0511], ["N", 0.0, 0.5, 0.0626], ["N", 0.1667, 0.8333, 0.0626], ["N", 0.0, 0.0, 0.0626], ["N", 0.1667, 0.3333, 0.0626], ["N", 0.3333, 0.6667, 0.0626], ["N", 0.3333, 0.1667, 0.0626], ["N", 0.5, 0.5, 0.0626], ["N", 0.6667, 0.8333, 0.0626], ["N", 0.5, 0.0, 0.0626], ["N", 0.6667, 0.3333, 0.0626], ["N", 0.8333, 0.6667, 0.0626], ["N", 0.8333, 0.1667, 0.0626], ["Ga", 0.0, 0.5, 0.1005], ["Ga", 0.1667, 0.8333, 0.1005], ["Ga", 0.0, 0.0, 0.1005], ["Ga", 0.1667, 0.3333, 0.1005], ["Ga", 0.3333, 0.6667, 0.1005], ["Ga", 0.3333, 0.1667, 0.1005], ["Ga", 0.5, 0.5, 0.1005], ["Ga", 0.6667, 0.8333, 0.1005], ["Ga", 0.5, 0.0, 0.1005], ["Ga", 0.6667, 0.3333, 0.1005], ["Ga", 0.8333, 0.6667, 0.1005], ["Ga", 0.8333, 0.1667, 0.1005], ["N", 0.1667, 0.6667, 0.1129], ["N", 0.3333, 1.0, 0.1129], ["N", 0.1667, 0.1667, 0.1129], ["N", 0.3333, 0.5, 0.1129], ["N", 0.5, 0.8333, 0.1129], ["N", 0.5, 0.3333, 0.1129], ["N", 0.6667, 0.6667, 0.1129], ["N", 0.8333, 1.0, 0.1129], ["N", 0.6667, 0.1667, 0.1129], ["N", 0.8333, 0.5, 0.1129], ["N", 0.0, 0.8333, 0.1129], ["N", 1.0, 0.3333, 0.1129], ["Ga", 0.1667, 0.6667, 0.1508], ["Ga", 0.3333, 1.0, 0.1508], ["Ga", 0.1667, 0.1667, 0.1508], ["Ga", 0.3333, 0.5, 0.1508], ["Ga", 0.5, 0.8333, 0.1508], ["Ga", 0.5, 0.3333, 0.1508], ["Ga", 0.6667, 0.6667, 0.1508], ["Ga", 0.8333, 1.0, 0.1508], ["Ga", 0.6667, 0.1667, 0.1508], ["Ga", 0.8333, 0.5, 0.1508], ["Ga", 0.0, 0.8333, 0.1508], ["Ga", 1.0, 0.3333, 0.1508], ["N", 0.0, 0.5, 0.1631], ["N", 0.1667, 0.8333, 0.1631], ["N", 0.0, 0.0, 0.1631], ["N", 0.1667, 0.3333, 0.1631], ["N", 0.3333, 0.6667, 0.1631], ["N", 0.3333, 0.1667, 0.1631], ["N", 0.5, 0.5, 0.1631], ["N", 0.6667, 0.8333, 0.1631], ["N", 0.5, 0.0, 0.1631], ["N", 0.6667, 0.3333, 0.1631], ["N", 0.8333, 0.6667, 0.1631], ["N", 0.8333, 0.1667, 0.1631], ["Ga", 0.0, 0.5, 0.201], ["Ga", 0.1667, 0.8333, 0.201], ["Ga", 0.0, 0.0, 0.201], ["Ga", 0.1667, 0.3333, 0.201], ["Ga", 0.3333, 0.6667, 0.201], ["Ga", 0.3333, 0.1667, 0.201], ["Ga", 0.5, 0.5, 0.201], ["Ga", 0.6667, 0.8333, 0.201], ["Ga", 0.5, 0.0, 0.201], ["Ga", 0.6667, 0.3333, 0.201], ["Ga", 0.8333, 0.6667, 0.201], ["Ga", 0.8333, 0.1667, 0.201], ["N", 0.1667, 0.6667, 0.2134], ["N", 0.3333, 1.0, 0.2134], ["N", 0.1667, 0.1667, 0.2134], ["N", 0.3333, 0.5, 0.2134], ["N", 0.5, 0.8333, 0.2134], ["N", 0.5, 0.3333, 0.2134], ["N", 0.6667, 0.6667, 0.2134], ["N", 0.8333, 1.0, 0.2134], ["N", 0.6667, 0.1667, 0.2134], ["N", 0.8333, 0.5, 0.2134], ["N", 0.0, 0.8333, 0.2134], ["N", 1.0, 0.3333, 0.2134], ["H", 0.3333, 1.0, 0.2331], ["H", 0.1667, 0.1667, 0.2331], ["H", 0.3333, 0.5, 0.2331], ["H", 0.5, 0.8333, 0.2331], ["H", 0.6667, 0.6667, 0.2331], ["H", 0.6667, 0.1667, 0.2331], ["H", 0.8333, 0.5, 0.2331], ["H", 0.0, 0.8333, 0.2331], ["H", 1.0, 0.3333, 0.2331], ["Ca", 0.0277, 0.6979, 0.7694], ["O", 0.3762, 0.3234, 0.6937], ["Ca", 0.2608, 0.6108, 0.7071], ["O", 0.7441, 0.9926, 0.6913], ["Ca", 0.5026, 0.9399, 0.694], ["O", 0.8053, 0.3266, 0.6329], ["Ca", 0.6679, 0.654, 0.6041], ["Ca", 0.8636, 0.5169, 0.7173], ["O", 0.1226, 0.2525, 0.8462], ["O", 0.9011, 0.1158, 0.8982], ["O", 0.8434, 0.1699, 0.9628], ["O", 0.9601, 0.8101, 0.738], ["Ca", 0.5345, 0.5512, 0.7169], ["O", 0.0164, 0.9851, 0.9652], ["O", 0.2523, 0.7999, 0.6831], ["Ca", 0.1179, 0.3126, 0.8876], ["O", 0.4915, 0.1739, 0.7957], ["O", 0.2364, 0.2497, 0.9144], ["Ca", 0.5059, 0.3371, 0.6042], ["O", 0.1194, 0.4565, 0.9182], ["O", 0.8667, 0.4628, 0.9187], ["Ca", 0.2646, 0.2728, 0.7361], ["O", 0.2077, 0.2129, 0.7827], ["O", 0.681, 0.3363, 0.5803], ["O", 0.9223, 0.8081, 0.9229], ["O", 0.5381, 0.2375, 0.9171], ["O", 0.1002, 0.9849, 0.6854], ["Ca", 0.5006, 0.8172, 0.5981], ["Ca", 0.4255, 0.4854, 0.661], ["Ca", 0.9622, 0.4069, 0.9532], ["O", 0.1803, 0.9059, 0.786], ["Al", 0.714, 0.9985, 0.8902], ["O", 0.3489, 0.0794, 0.8526], ["O", 0.872, 0.1922, 0.5795], ["Ca", 0.0878, 0.0088, 0.7614], ["Ca", 0.316, 0.9785, 0.5942], ["O", 0.6609, 0.4114, 0.8617], ["O", 0.6847, 0.8322, 0.5795], ["Ca", 0.8888, 0.904, 0.7043], ["O", 0.402, 0.3291, 0.9716], ["O", 0.7258, 0.3421, 0.9674], ["Ca", 0.0901, 0.4123, 0.7498], ["O", 0.8399, 0.7769, 0.6362], ["Ca", 0.3201, 0.4502, 0.9392], ["Ca", 0.3994, 0.006, 0.7656], ["O", 0.0093, 0.9925, 0.5811], ["O", 0.8066, 0.2938, 0.8189], ["O", 0.2042, 0.9738, 0.9091], ["O", 0.8337, 0.6385, 0.5804], ["O", 0.6331, 0.4254, 0.7332], ["O", 0.0896, 0.614, 0.734], ["O", 0.3123, 0.6375, 0.5783], ["Ca", 0.0812, 0.8057, 0.658], ["O", 0.9559, 0.7559, 0.864], ["Ca", 0.1118, 0.2345, 0.6802], ["O", 0.5106, 0.1345, 0.6746], ["O", 0.9752, 0.4408, 0.8709], ["O", 0.7264, 0.8339, 0.963], ["O", 0.6366, 0.4961, 0.6409], ["Ca", 0.312, 0.1254, 0.6639], ["O", 0.134, 0.3458, 0.9654], ["O", 0.4872, 0.4914, 0.5799], ["Al", 0.9057, 0.3904, 0.7922], ["Ca", 0.7988, 0.1441, 0.6583], ["Ca", 0.9057, 0.23, 0.8474], ["Ca", 0.6807, 0.3447, 0.6649], ["Ca", 0.3512, 0.8265, 0.9374], ["O", 0.5838, 0.9499, 0.915], ["O", 0.3316, 0.314, 0.6318], ["Ca", 0.7269, 0.3027, 0.8894], ["Ca", 0.6737, 0.4612, 0.9399], ["Ca", 0.6885, 0.1638, 0.6015], ["O", 0.9891, 0.1489, 0.641], ["O", 0.0347, 0.1924, 0.7255], ["O", 0.0771, 0.6374, 0.6294], ["O", 0.4569, 0.7126, 0.6841], ["O", 0.5092, 0.0015, 0.5783], ["O", 0.5569, 0.5506, 0.9167], ["O", 0.463, 0.6509, 0.6283], ["O", 0.1897, 0.4687, 0.67], ["O", 0.3288, 0.1731, 0.58], ["O", 0.2008, 0.9802, 0.629], ["Ca", 0.16, 0.8687, 0.715], ["O", 0.8849, 0.5926, 0.6741], ["Ca", 0.297, 0.6858, 0.651], ["Ca", 0.5973, 0.76, 0.9276], ["O", 0.1329, 0.7096, 0.9071], ["Ca", 0.3328, 0.1376, 0.9402], ["Al", 0.089, 0.8187, 0.9259], ["O", 0.3868, 0.6731, 0.9598], ["Ca", 0.0065, 0.8091, 0.6027], ["O", 0.7217, 0.8415, 0.8861], ["Al", 0.7699, 0.6374, 0.6591], ["Ca", 0.7942, 0.1625, 0.7245], ["Ca", 0.6462, 0.1391, 0.9425], ["Ca", 0.6465, 0.8173, 0.6596], ["O", 0.457, 0.0116, 0.964], ["Ca", 0.8487, 0.0111, 0.6055], ["O", 0.1566, 0.8211, 0.958], ["O", 0.6557, 0.9789, 0.6288], ["Ca", 0.152, 0.1391, 0.6135], ["O", 0.6993, 0.681, 0.6855], ["Ca", 0.4944, 0.2095, 0.7152], ["Ca", 0.9578, 0.9404, 0.8858], ["O", 0.8343, 0.6551, 0.9665], ["Ca", 0.2079, 0.3622, 0.8095], ["Ca", 0.01, 0.152, 0.9405], ["Ca", 0.7164, 0.6284, 0.8831], ["Al", 0.8746, 0.82, 0.955], ["Ca", 0.3978, 0.2383, 0.8849], ["O", 0.6922, 0.1031, 0.8664], ["Ca", 0.6596, 0.3567, 0.7727], ["Ca", 0.5815, 0.183, 0.8354], ["O", 0.8355, 0.3236, 0.6929], ["O", 0.8663, 0.53, 0.7949], ["Ca", 0.8748, 0.535, 0.8407], ["O", 0.8466, 0.3254, 0.7603], ["O", 0.3229, 0.4971, 0.7361], ["O", 0.0823, 0.4429, 0.7931], ["Ca", 0.9011, 0.4885, 0.6006], ["Ca", 0.1963, 0.8668, 0.8709], ["Al", 0.0274, 0.526, 0.9017], ["Ca", 0.9899, 0.467, 0.66], ["Ca", 0.2732, 0.0957, 0.812], ["O", 0.2891, 0.0737, 0.7371], ["O", 0.1525, 0.7993, 0.5759], ["O", 0.5519, 0.0533, 0.7324], ["Ca", 0.3091, 0.4785, 0.6031]]}, "structure_after_r2scan": {"lattice_angstrom": [[9.567, 5.524, 0.0], [-9.567, 5.524, 0.0], [0.0, 0.0, 51.684]], "sites_fractional": [["Ga", 0.0023, 0.5039, 0.5351], ["Ga", 0.1639, 0.8333, 0.5427], ["Ga", 0.9972, 0.9978, 0.5461], ["Ga", 0.1682, 0.3335, 0.5355], ["Ga", 0.3299, 0.6666, 0.5436], ["Ga", 0.3336, 0.1703, 0.5449], ["Ga", 0.5, 0.5009, 0.5448], ["Ga", 0.669, 0.8348, 0.5443], ["Ga", 0.5003, 0.0026, 0.5431], ["Ga", 0.6651, 0.333, 0.5451], ["Ga", 0.8331, 0.667, 0.5453], ["Ga", 0.8347, 0.1667, 0.5451], ["N", 0.1683, 0.6693, 0.5289], ["N", 0.3327, 0.0033, 0.5308], ["N", 0.1641, 0.1641, 0.5309], ["N", 0.3349, 0.5014, 0.53], ["N", 0.4997, 0.8332, 0.5312], ["N", 0.5005, 0.3352, 0.5313], ["N", 0.6666, 0.6661, 0.5315], ["N", 0.835, 0.0022, 0.5313], ["N", 0.67, 0.1697, 0.5312], ["N", 0.8324, 0.4999, 0.5308], ["N", 0.9961, 0.8333, 0.5309], ["N", 0.0003, 0.3342, 0.5299], ["Ga", 0.1694, 0.6697, 0.4916], ["Ga", 0.3338, 0.0009, 0.4933], ["Ga", 0.1662, 0.1628, 0.4926], ["Ga", 0.3365, 0.5026, 0.4922], ["Ga", 0.5011, 0.8342, 0.4935], ["Ga", 0.4999, 0.3335, 0.4937], ["Ga", 0.6669, 0.667, 0.4937], ["Ga", 0.8336, 0.9997, 0.4937], ["Ga", 0.667, 0.1672, 0.4936], ["Ga", 0.8299, 0.5002, 0.4925], ["Ga", 0.9986, 0.8332, 0.4935], ["Ga", 0.9979, 0.3312, 0.4912], ["N", 0.0, 0.5, 0.4802], ["N", 0.1667, 0.8333, 0.4802], ["N", 0.0, 0.0, 0.4802], ["N", 0.1667, 0.3333, 0.4802], ["N", 0.3333, 0.6667, 0.4802], ["N", 0.3333, 0.1667, 0.4802], ["N", 0.5, 0.5, 0.4802], ["N", 0.6667, 0.8333, 0.4802], ["N", 0.5, 0.0, 0.4802], ["N", 0.6667, 0.3333, 0.4802], ["N", 0.8333, 0.6667, 0.4802], ["N", 0.8333, 0.1667, 0.4802], ["Ga", 0.0, 0.5, 0.4424], ["Ga", 0.1667, 0.8333, 0.4424], ["Ga", 0.0, 0.0, 0.4424], ["Ga", 0.1667, 0.3333, 0.4424], ["Ga", 0.3333, 0.6667, 0.4424], ["Ga", 0.3333, 0.1667, 0.4424], ["Ga", 0.5, 0.5, 0.4424], ["Ga", 0.6667, 0.8333, 0.4424], ["Ga", 0.5, 0.0, 0.4424], ["Ga", 0.6667, 0.3333, 0.4424], ["Ga", 0.8333, 0.6667, 0.4424], ["Ga", 0.8333, 0.1667, 0.4424], ["N", 0.1667, 0.6667, 0.43], ["N", 0.3333, 1.0, 0.43], ["N", 0.1667, 0.1667, 0.43], ["N", 0.3333, 0.5, 0.43], ["N", 0.5, 0.8333, 0.43], ["N", 0.5, 0.3333, 0.43], ["N", 0.6667, 0.6667, 0.43], ["N", 0.8333, 1.0, 0.43], ["N", 0.6667, 0.1667, 0.43], ["N", 0.8333, 0.5, 0.43], ["N", 0.0, 0.8333, 0.43], ["N", 1.0, 0.3333, 0.43], ["Ga", 0.1667, 0.6667, 0.3921], ["Ga", 0.3333, 1.0, 0.3921], ["Ga", 0.1667, 0.1667, 0.3921], ["Ga", 0.3333, 0.5, 0.3921], ["Ga", 0.5, 0.8333, 0.3921], ["Ga", 0.5, 0.3333, 0.3921], ["Ga", 0.6667, 0.6667, 0.3921], ["Ga", 0.8333, 1.0, 0.3921], ["Ga", 0.6667, 0.1667, 0.3921], ["Ga", 0.8333, 0.5, 0.3921], ["Ga", 0.0, 0.8333, 0.3921], ["Ga", 1.0, 0.3333, 0.3921], ["N", 0.0, 0.5, 0.3797], ["N", 0.1667, 0.8333, 0.3797], ["N", 0.0, 0.0, 0.3797], ["N", 0.1667, 0.3333, 0.3797], ["N", 0.3333, 0.6667, 0.3797], ["N", 0.3333, 0.1667, 0.3797], ["N", 0.5, 0.5, 0.3797], ["N", 0.6667, 0.8333, 0.3797], ["N", 0.5, 0.0, 0.3797], ["N", 0.6667, 0.3333, 0.3797], ["N", 0.8333, 0.6667, 0.3797], ["N", 0.8333, 0.1667, 0.3797], ["Ga", 0.0, 0.5, 0.3419], ["Ga", 0.1667, 0.8333, 0.3419], ["Ga", 0.0, 0.0, 0.3419], ["Ga", 0.1667, 0.3333, 0.3419], ["Ga", 0.3333, 0.6667, 0.3419], ["Ga", 0.3333, 0.1667, 0.3419], ["Ga", 0.5, 0.5, 0.3419], ["Ga", 0.6667, 0.8333, 0.3419], ["Ga", 0.5, 0.0, 0.3419], ["Ga", 0.6667, 0.3333, 0.3419], ["Ga", 0.8333, 0.6667, 0.3419], ["Ga", 0.8333, 0.1667, 0.3419], ["N", 0.1667, 0.6667, 0.3295], ["N", 0.3333, 1.0, 0.3295], ["N", 0.1667, 0.1667, 0.3295], ["N", 0.3333, 0.5, 0.3295], ["N", 0.5, 0.8333, 0.3295], ["N", 0.5, 0.3333, 0.3295], ["N", 0.6667, 0.6667, 0.3295], ["N", 0.8333, 1.0, 0.3295], ["N", 0.6667, 0.1667, 0.3295], ["N", 0.8333, 0.5, 0.3295], ["N", 0.0, 0.8333, 0.3295], ["N", 1.0, 0.3333, 0.3295], ["H", 0.3333, 1.0, 0.3097], ["H", 0.1667, 0.1667, 0.3097], ["H", 0.3333, 0.5, 0.3097], ["H", 0.5, 0.8333, 0.3097], ["H", 0.6667, 0.6667, 0.3097], ["H", 0.6667, 0.1667, 0.3097], ["H", 0.8333, 0.5, 0.3097], ["H", 0.0, 0.8333, 0.3097], ["H", 1.0, 0.3333, 0.3097], ["Ga", 0.0048, 0.5047, 0.0098], ["Ga", 0.1604, 0.8347, 0.9948], ["Ga", 0.0033, 0.0005, 0.0005], ["Ga", 0.1627, 0.3351, 0.9989], ["Ga", 0.345, 0.6671, 0.9953], ["Ga", 0.3435, 0.1876, 0.0007], ["Ga", 0.4889, 0.4779, 0.9999], ["Ga", 0.67, 0.8313, 0.9978], ["Ga", 0.4906, 0.0003, 0.9982], ["Ga", 0.6758, 0.3303, 0.0006], ["Ga", 0.8284, 0.6598, 0.0019], ["Ga", 0.829, 0.1612, 0.9981], ["N", 0.1762, 0.6737, 0.0097], ["N", 0.3234, 0.0037, 0.0105], ["N", 0.168, 0.171, 0.0119], ["N", 0.3327, 0.4992, 0.0115], ["N", 0.5029, 0.8358, 0.0102], ["N", 0.5138, 0.3329, 0.0151], ["N", 0.6561, 0.6571, 0.0116], ["N", 0.8348, 0.9987, 0.012], ["N", 0.6633, 0.158, 0.0123], ["N", 0.8359, 0.5005, 0.0148], ["N", 0.9992, 0.8302, 0.0122], ["N", 0.9947, 0.3309, 0.0132], ["Ga", 0.1729, 0.6726, 0.0498], ["Ga", 0.3319, 0.0008, 0.0489], ["Ga", 0.1669, 0.1671, 0.05], ["Ga", 0.3336, 0.5008, 0.0493], ["Ga", 0.5014, 0.8344, 0.0486], ["Ga", 0.5018, 0.3335, 0.0515], ["Ga", 0.664, 0.6655, 0.0496], ["Ga", 0.8329, 0.9996, 0.0496], ["Ga", 0.666, 0.1648, 0.0497], ["Ga", 0.8307, 0.4997, 0.0519], ["Ga", 0.0011, 0.8334, 0.0498], ["Ga", 0.9988, 0.3295, 0.051], ["N", 0.0, 0.5, 0.0626], ["N", 0.1667, 0.8333, 0.0626], ["N", 0.0, 0.0, 0.0626], ["N", 0.1667, 0.3333, 0.0626], ["N", 0.3333, 0.6667, 0.0626], ["N", 0.3333, 0.1667, 0.0626], ["N", 0.5, 0.5, 0.0626], ["N", 0.6667, 0.8333, 0.0626], ["N", 0.5, 0.0, 0.0626], ["N", 0.6667, 0.3333, 0.0626], ["N", 0.8333, 0.6667, 0.0626], ["N", 0.8333, 0.1667, 0.0626], ["Ga", 0.0, 0.5, 0.1005], ["Ga", 0.1667, 0.8333, 0.1005], ["Ga", 0.0, 0.0, 0.1005], ["Ga", 0.1667, 0.3333, 0.1005], ["Ga", 0.3333, 0.6667, 0.1005], ["Ga", 0.3333, 0.1667, 0.1005], ["Ga", 0.5, 0.5, 0.1005], ["Ga", 0.6667, 0.8333, 0.1005], ["Ga", 0.5, 0.0, 0.1005], ["Ga", 0.6667, 0.3333, 0.1005], ["Ga", 0.8333, 0.6667, 0.1005], ["Ga", 0.8333, 0.1667, 0.1005], ["N", 0.1667, 0.6667, 0.1129], ["N", 0.3333, 1.0, 0.1129], ["N", 0.1667, 0.1667, 0.1129], ["N", 0.3333, 0.5, 0.1129], ["N", 0.5, 0.8333, 0.1129], ["N", 0.5, 0.3333, 0.1129], ["N", 0.6667, 0.6667, 0.1129], ["N", 0.8333, 1.0, 0.1129], ["N", 0.6667, 0.1667, 0.1129], ["N", 0.8333, 0.5, 0.1129], ["N", 0.0, 0.8333, 0.1129], ["N", 1.0, 0.3333, 0.1129], ["Ga", 0.1667, 0.6667, 0.1508], ["Ga", 0.3333, 1.0, 0.1508], ["Ga", 0.1667, 0.1667, 0.1508], ["Ga", 0.3333, 0.5, 0.1508], ["Ga", 0.5, 0.8333, 0.1508], ["Ga", 0.5, 0.3333, 0.1508], ["Ga", 0.6667, 0.6667, 0.1508], ["Ga", 0.8333, 1.0, 0.1508], ["Ga", 0.6667, 0.1667, 0.1508], ["Ga", 0.8333, 0.5, 0.1508], ["Ga", 0.0, 0.8333, 0.1508], ["Ga", 1.0, 0.3333, 0.1508], ["N", 0.0, 0.5, 0.1631], ["N", 0.1667, 0.8333, 0.1631], ["N", 0.0, 0.0, 0.1631], ["N", 0.1667, 0.3333, 0.1631], ["N", 0.3333, 0.6667, 0.1631], ["N", 0.3333, 0.1667, 0.1631], ["N", 0.5, 0.5, 0.1631], ["N", 0.6667, 0.8333, 0.1631], ["N", 0.5, 0.0, 0.1631], ["N", 0.6667, 0.3333, 0.1631], ["N", 0.8333, 0.6667, 0.1631], ["N", 0.8333, 0.1667, 0.1631], ["Ga", 0.0, 0.5, 0.201], ["Ga", 0.1667, 0.8333, 0.201], ["Ga", 0.0, 0.0, 0.201], ["Ga", 0.1667, 0.3333, 0.201], ["Ga", 0.3333, 0.6667, 0.201], ["Ga", 0.3333, 0.1667, 0.201], ["Ga", 0.5, 0.5, 0.201], ["Ga", 0.6667, 0.8333, 0.201], ["Ga", 0.5, 0.0, 0.201], ["Ga", 0.6667, 0.3333, 0.201], ["Ga", 0.8333, 0.6667, 0.201], ["Ga", 0.8333, 0.1667, 0.201], ["N", 0.1667, 0.6667, 0.2134], ["N", 0.3333, 1.0, 0.2134], ["N", 0.1667, 0.1667, 0.2134], ["N", 0.3333, 0.5, 0.2134], ["N", 0.5, 0.8333, 0.2134], ["N", 0.5, 0.3333, 0.2134], ["N", 0.6667, 0.6667, 0.2134], ["N", 0.8333, 1.0, 0.2134], ["N", 0.6667, 0.1667, 0.2134], ["N", 0.8333, 0.5, 0.2134], ["N", 0.0, 0.8333, 0.2134], ["N", 1.0, 0.3333, 0.2134], ["H", 0.3333, 1.0, 0.2331], ["H", 0.1667, 0.1667, 0.2331], ["H", 0.3333, 0.5, 0.2331], ["H", 0.5, 0.8333, 0.2331], ["H", 0.6667, 0.6667, 0.2331], ["H", 0.6667, 0.1667, 0.2331], ["H", 0.8333, 0.5, 0.2331], ["H", 0.0, 0.8333, 0.2331], ["H", 1.0, 0.3333, 0.2331], ["Ca", 0.0057, 0.7253, 0.7707], ["O", 0.3451, 0.341, 0.6944], ["Ca", 0.2396, 0.6359, 0.7078], ["O", 0.7238, 0.0119, 0.6918], ["Ca", 0.4822, 0.9642, 0.6946], ["O", 0.7901, 0.3363, 0.6336], ["Ca", 0.6627, 0.6625, 0.604], ["Ca", 0.8388, 0.5335, 0.7186], ["O", 0.1169, 0.2753, 0.8446], ["O", 0.8962, 0.1208, 0.8996], ["O", 0.8386, 0.1711, 0.9627], ["O", 0.9377, 0.8359, 0.7395], ["Ca", 0.5093, 0.5756, 0.7171], ["O", 0.0055, 0.9822, 0.9649], ["O", 0.2307, 0.8197, 0.6839], ["Ca", 0.1085, 0.3161, 0.8867], ["O", 0.4723, 0.2008, 0.7968], ["O", 0.2369, 0.2627, 0.9131], ["Ca", 0.4973, 0.3449, 0.6048], ["O", 0.1134, 0.4613, 0.9176], ["O", 0.8635, 0.4704, 0.9188], ["Ca", 0.2481, 0.3023, 0.7385], ["O", 0.1936, 0.2429, 0.7833], ["O", 0.6741, 0.3442, 0.5803], ["O", 0.9039, 0.7976, 0.9231], ["O", 0.5366, 0.2482, 0.9167], ["O", 0.0749, 0.9997, 0.6864], ["Ca", 0.4921, 0.8257, 0.5979], ["Ca", 0.4088, 0.4999, 0.6612], ["Ca", 0.9584, 0.4091, 0.9526], ["O", 0.1603, 0.9352, 0.7871], ["Al", 0.7111, 0.0076, 0.8899], ["O", 0.3434, 0.1078, 0.8542], ["O", 0.8661, 0.1936, 0.5796], ["Ca", 0.0659, 0.0373, 0.7623], ["Ca", 0.3137, 0.9911, 0.5968], ["O", 0.6512, 0.4253, 0.8632], ["O", 0.6757, 0.8376, 0.5796], ["Ca", 0.8649, 0.9194, 0.7051], ["O", 0.4014, 0.3346, 0.9711], ["O", 0.7219, 0.3442, 0.9671], ["Ca", 0.0675, 0.4385, 0.7499], ["O", 0.8265, 0.7909, 0.636], ["Ca", 0.3154, 0.456, 0.9387], ["Ca", 0.3774, 0.034, 0.7664], ["O", 0.0014, 0.9984, 0.5813], ["O", 0.7886, 0.3124, 0.8188], ["O", 0.1789, 0.9746, 0.9108], ["O", 0.8296, 0.6476, 0.5805], ["O", 0.6046, 0.4483, 0.7341], ["O", 0.0672, 0.6406, 0.7348], ["O", 0.3053, 0.6438, 0.5778], ["Ca", 0.0602, 0.8248, 0.6593], ["O", 0.9538, 0.7692, 0.8646], ["Ca", 0.0967, 0.2566, 0.6831], ["O", 0.4832, 0.1541, 0.6755], ["O", 0.9655, 0.4502, 0.8706], ["O", 0.7144, 0.8309, 0.9631], ["O", 0.6242, 0.5089, 0.6404], ["Ca", 0.2856, 0.1426, 0.6645], ["O", 0.1304, 0.3466, 0.9652], ["O", 0.4813, 0.499, 0.58], ["Al", 0.8832, 0.4134, 0.7921], ["Ca", 0.7936, 0.1596, 0.658], ["Ca", 0.8987, 0.2481, 0.8449], ["Ca", 0.6627, 0.3556, 0.665], ["Ca", 0.3415, 0.8264, 0.9373], ["O", 0.578, 0.9558, 0.9145], ["O", 0.3217, 0.3287, 0.6312], ["Ca", 0.7253, 0.3124, 0.8889], ["Ca", 0.6684, 0.4648, 0.9398], ["Ca", 0.6852, 0.1731, 0.6011], ["O", 0.9807, 0.1612, 0.6412], ["O", 0.0162, 0.2208, 0.7272], ["O", 0.056, 0.655, 0.6301], ["O", 0.436, 0.7349, 0.6851], ["O", 0.5026, 0.0102, 0.5784], ["O", 0.5492, 0.553, 0.9159], ["O", 0.4463, 0.6653, 0.6293], ["O", 0.1688, 0.4879, 0.6711], ["O", 0.3244, 0.1794, 0.58], ["O", 0.1866, 0.9936, 0.6295], ["Ca", 0.1378, 0.8893, 0.7165], ["O", 0.866, 0.6122, 0.6755], ["Ca", 0.2774, 0.7024, 0.6518], ["Ca", 0.5915, 0.7659, 0.9267], ["O", 0.13, 0.717, 0.9068], ["Ca", 0.3271, 0.1485, 0.9375], ["Al", 0.0749, 0.8145, 0.9265], ["O", 0.3779, 0.6737, 0.9599], ["Ca", 0.003, 0.8169, 0.6034], ["O", 0.7173, 0.8496, 0.8859], ["Al", 0.7514, 0.6522, 0.6591], ["Ca", 0.773, 0.1833, 0.7252], ["Ca", 0.6401, 0.1419, 0.9422], ["Ca", 0.6228, 0.8321, 0.6604], ["O", 0.4528, 0.0095, 0.964], ["Ca", 0.8397, 0.0112, 0.607], ["O", 0.1448, 0.813, 0.9584], ["O", 0.6468, 0.9921, 0.6286], ["Ca", 0.142, 0.1526, 0.613], ["O", 0.6718, 0.6914, 0.6847], ["Ca", 0.4683, 0.2323, 0.7158], ["Ca", 0.9555, 0.9487, 0.8872], ["O", 0.825, 0.654, 0.967], ["Ca", 0.1977, 0.3961, 0.8087], ["Ca", 0.0061, 0.1545, 0.9405], ["Ca", 0.7221, 0.6438, 0.8848], ["Al", 0.8625, 0.817, 0.9552], ["Ca", 0.4206, 0.2897, 0.8841], ["O", 0.6926, 0.1148, 0.8663], ["Ca", 0.636, 0.3838, 0.7735], ["Ca", 0.5665, 0.1985, 0.8351], ["O", 0.8156, 0.3423, 0.6936], ["O", 0.8451, 0.5528, 0.796], ["Ca", 0.867, 0.5525, 0.8412], ["O", 0.8244, 0.3545, 0.7599], ["O", 0.3019, 0.5251, 0.7373], ["O", 0.0595, 0.4642, 0.7934], ["Ca", 0.888, 0.4978, 0.6019], ["Ca", 0.1962, 0.8916, 0.872], ["Al", 0.0233, 0.5337, 0.9013], ["Ca", 0.9701, 0.4881, 0.6618], ["Ca", 0.2545, 0.1258, 0.8139], ["O", 0.2658, 0.0986, 0.738], ["O", 0.1554, 0.8152, 0.5769], ["O", 0.5291, 0.0778, 0.7329], ["Ca", 0.3047, 0.4913, 0.6037]]}, "definitions": "The barrier for holes is the channel's valence edge less the insulator's, and that for electrons is the insulator's conduction edge less the channel's. By our own rule, the glass's valence edge passes over one filled level for every 20 anions, which in oxides usually puts it 0.2 to 0.7 eV under the highest, and with nitrogen can put it further. Its conduction edge passes over up to as many empty levels that are spread over fewer than ten atoms.", "run_times": ["r²SCAN and HSE06 on the channel's crystal (4 atoms): 11 s on 16 vCPUs (Intel Xeon).", "melt, quench and vibrations of the glass with PET-MAD, 6 runs (113 atoms): 914 to 3,038 s each on 4 vCPUs (AMD EPYC, Intel Xeon).", "r²SCAN relaxation of the glass in the DFT code, 6 runs (113 atoms): 83 to 1,224 s each on 16 vCPUs (AMD EPYC, Intel Xeon).", "levels of the glass in the DFT code, once with HSE06 and twice with dielectric-dependent PBE0, 6 runs (113 atoms): 298 to 519 s each on 16 vCPUs (AMD EPYC, Intel Xeon).", "melt and quench of the insulator on the channel with PET-MAD, 10 runs (296 atoms): 811 to 6,843 s each on 16 vCPUs (AMD EPYC, Intel Xeon).", "r²SCAN relaxation of the stack in the DFT code, 10 runs (386 atoms): 426 to 1,309 s each on 16 vCPUs (AMD EPYC, Intel Xeon)."]}